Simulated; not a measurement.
{"formula": "Li4NiPtO6", "space_group": "C2", "property": "effective masses", "method": {"name": "r²SCAN+U without spin–orbit coupling or phonons, as the bare bands' conductivity masses, averaged over each edge's carriers at 300 K", "program": "The DFT code and BoltzTraP2 26.3.1"}, "notes": ["A carrier's mass is the harmonic mean over directions.", "The distance to the next band is the least at one k-point, among the states within 0.1 eV of the edge.", "Spin–orbit coupling on its heavy atoms can change the masses markedly.", "Coordinates of k are in the reciprocal axes of the conventional cell.", "The remaining notes are on the crystal's structure and ground state.", "In a compound of low-spin Fe, Co or Ni without moments, the gap in r²SCAN+U can be too wide as well as too narrow."], "caution": "Some of these results are doubtful; see the notes after them.", "structure": {"cell": {"a": 5.012, "b": 8.697, "c": 4.994, "beta": 109.46}, "sites": [["Li", "2a", 0, 0, 0], ["Li", "2a", 0, 0.3281, 0], ["Li", "2a", 0, 0.6487, 0], ["Li", "2b", 0, 0.1609, 0.5], ["Ni", "2b", 0, 0.4935, 0.5], ["Pt", "2b", 0, 0.8268, 0.5], ["O", "4c", 0.2255, 0.6512, 0.7294], ["O", "4c", 0.237, 0.4898, 0.2749], ["O", "4c", 0.2631, 0.8404, 0.2716]], "relaxed_in": "r²SCAN+U (U = 2.4 eV on Ni)", "starting_structure": "a calculated one from the Open Quantum Materials Database"}, "values": {"electron_mass_mₑ": 1.8, "electron_masses_by_direction_mₑ": {"at 7° from [101]": 0.99, "along b": 2.1, "at 6° from [10−1]": 7.7}, "electron_density_of_states_mass_mₑ": 2.5, "effective_density_of_conduction_states_at_300_K_per_cm3": 9.7e+19, "conduction_bottom_at": "zone-boundary point k = (0, 1, 0.5)", "distance_to_the_next_conduction_band_eV": 0.24, "hole_mass_mₑ": 3.2, "hole_masses_by_direction_mₑ": {"at 2° from c": 2.9, "along b": 3.0, "at 2° from the normal to the bc plane": 4.1}, "hole_density_of_states_mass_mₑ": 3.1, "effective_density_of_valence_states_at_300_K_per_cm3": 1.4e+20, "valence_top_at": "zone-boundary point k = (0, 1, 0)", "distance_to_the_next_valence_band_eV": 0.36}, "ground_state": {"method": "r²SCAN+U", "program": "dft", "energy_above_hull_meV_per_atom": 0, "magnetic_order": "none"}, "notes_on_the_results": {"notes": ["The gap of these bands, 1.03 eV, is well under HSE06's with spin–orbit coupling, 2.11, but HSE06 can overstate the gaps of such compounds, so either may be the nearer."], "on_the_method": {"known_error": "We have no test on bands as narrow as its holes', whose masses depend strongly on the functional and the U, and whose real carriers often hop as small polarons."}}, "run_times": {"this_property": ["r²SCAN+U single point with band energies, 5 runs (12 atoms, 448 k-points): from 12 s to 27 s (both of those: bands at 320 k-points) on 16 vCPUs, summing to 85 s.", "BoltzTraP2, band interpolation and Boltzmann transport (12 atoms, 4 bands, 615 irreducible k-points): 11 s on 4 vCPUs (AMD EPYC).", "Together these used 23 vCPU-minutes."]}}